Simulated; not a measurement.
{"series": "dissociative adsorption, as the site changes (reaction: SiH₄(g) → SiH₃* + H*; crystal: Si; face: (001)-2×1 with rebonded SB steps; cover of the other sites: none)", "what_changes": "the site", "about": "These values are gathered from the members' own records, and the series may have further members that aren't given here. A pair of members is compared in the methods that have both. The methods disagree on it if two put it in opposite orders, each by more than any stated margin, and it's otherwise too close to tell if one is within that margin. Signs are counted likewise. A percentage is null where the mean size is within the margin. Agreement between methods doesn't show that they're right.", "quantities": [{"quantity": "the barrier from the lowest earlier minimum on the surface to the saddle, in eV", "methods_and_checks": ["Plane-wave PAW DFT on slabs in the DFT code, with no zero-point terms. A learned potential proposed the structures, r²SCAN+rVV10 converged them, and any other method is a single point on those. This sort of step missed our check against measurements. Against 3 measured activation energies of hydrides' and HCl's sticking on Si(001) and Ge(001), with zero-point terms added and the lowest of our mechanisms for each, r²SCAN+rVV10 was off by 0.33 eV on average (98% of their mean size), and too low in each. On the same structures the error was 0.26 eV (77%) in HSE06-D3(BJ), 0.21 eV (62%) in rev-vdW-DF2, 0.19 eV (57%) in RPBE. An apparent activation energy of sticking is only a rough measure of the saddle's energy from the gas. RPBE has no dispersion term, so can put a state that dispersion binds, as it does a large adsorbed molecule, far too high. The methods' agreement is therefore also counted without it."], "members": [{"member": "at the two atoms of the upper terrace's last dimer (bare Si and bare Si)", "note": "Its own record lists a doubt.", "r²SCAN+rVV10": 0.38, "HSE06-D3(BJ)": 0.37, "rev-vdW-DF2": 0.43, "RPBE": 0.25}, {"member": "at two neighbouring rebonded atoms at a step's foot (bare Si and bare Si)", "note": "Its own record lists a doubt.", "r²SCAN+rVV10": 0.15, "HSE06-D3(BJ)": 0.18, "rev-vdW-DF2": 0.18, "RPBE": 0.1}], "agreement": {"margin": 0.03, "all methods but RPBE": {"on_each_member's_sign": {"agree": 2, "disagree": 0}, "on_each_pair's_order": {"agree": 1, "disagree": 0}}, "all methods": {"on_each_member's_sign": {"agree": 2, "disagree": 0}, "on_each_pair's_order": {"agree": 1, "disagree": 0}}, "HSE06-D3(BJ) against r²SCAN+rVV10": {"on_each_member's_sign": {"agree": 2, "disagree": 0}, "on_each_pair's_order": {"agree": 1, "disagree": 0}, "mean_difference": 0.01, "mean_absolute_difference_as_percent_of_the_mean_size": 7.5, "mean_absolute_difference_in_changes_between_members_as_percent_of_their_mean_size": 17.4}, "rev-vdW-DF2 against r²SCAN+rVV10": {"on_each_member's_sign": {"agree": 2, "disagree": 0}, "on_each_pair's_order": {"agree": 1, "disagree": 0}, "mean_difference": 0.04, "mean_absolute_difference_as_percent_of_the_mean_size": 15.1, "mean_absolute_difference_in_changes_between_members_as_percent_of_their_mean_size": 8.7}, "RPBE against r²SCAN+rVV10": {"on_each_member's_sign": {"agree": 2, "disagree": 0}, "on_each_pair's_order": {"agree": 1, "disagree": 0}, "mean_difference": -0.09, "mean_absolute_difference_as_percent_of_the_mean_size": 34.0, "mean_absolute_difference_in_changes_between_members_as_percent_of_their_mean_size": 34.8}}}, {"quantity": "the largest rise on the whole way from the reactants to the products, any desorption included, in eV", "methods_and_checks": ["Plane-wave PAW DFT on slabs in the DFT code, with no zero-point terms. A learned potential proposed the structures, r²SCAN+rVV10 converged them, and any other method is a single point on those. This sort of step missed our check against measurements. Against 3 measured activation energies of hydrides' and HCl's sticking on Si(001) and Ge(001), with zero-point terms added and the lowest of our mechanisms for each, r²SCAN+rVV10 was off by 0.33 eV on average (98% of their mean size), and too low in each. On the same structures the error was 0.26 eV (77%) in HSE06-D3(BJ), 0.21 eV (62%) in rev-vdW-DF2, 0.19 eV (57%) in RPBE. An apparent activation energy of sticking is only a rough measure of the saddle's energy from the gas. RPBE has no dispersion term, so can put a state that dispersion binds, as it does a large adsorbed molecule, far too high. The methods' agreement is therefore also counted without it."], "members": [{"member": "at the two atoms of the upper terrace's last dimer (bare Si and bare Si)", "note": "Its own record lists a doubt.", "r²SCAN+rVV10": 0.38, "HSE06-D3(BJ)": 0.37, "rev-vdW-DF2": 0.43, "RPBE": 0.29}, {"member": "at two neighbouring rebonded atoms at a step's foot (bare Si and bare Si)", "note": "Its own record lists a doubt.", "r²SCAN+rVV10": 0.15, "HSE06-D3(BJ)": 0.18, "rev-vdW-DF2": 0.18, "RPBE": 0.1}], "agreement": {"margin": 0.03, "all methods but RPBE": {"on_each_member's_sign": {"agree": 2, "disagree": 0}, "on_each_pair's_order": {"agree": 1, "disagree": 0}}, "all methods": {"on_each_member's_sign": {"agree": 2, "disagree": 0}, "on_each_pair's_order": {"agree": 1, "disagree": 0}}, "HSE06-D3(BJ) against r²SCAN+rVV10": {"on_each_member's_sign": {"agree": 2, "disagree": 0}, "on_each_pair's_order": {"agree": 1, "disagree": 0}, "mean_difference": 0.01, "mean_absolute_difference_as_percent_of_the_mean_size": 7.5, "mean_absolute_difference_in_changes_between_members_as_percent_of_their_mean_size": 17.4}, "rev-vdW-DF2 against r²SCAN+rVV10": {"on_each_member's_sign": {"agree": 2, "disagree": 0}, "on_each_pair's_order": {"agree": 1, "disagree": 0}, "mean_difference": 0.04, "mean_absolute_difference_as_percent_of_the_mean_size": 15.1, "mean_absolute_difference_in_changes_between_members_as_percent_of_their_mean_size": 8.7}, "RPBE against r²SCAN+rVV10": {"on_each_member's_sign": {"agree": 2, "disagree": 0}, "on_each_pair's_order": {"agree": 1, "disagree": 0}, "mean_difference": -0.07, "mean_absolute_difference_as_percent_of_the_mean_size": 26.4, "mean_absolute_difference_in_changes_between_members_as_percent_of_their_mean_size": 17.4}}}, {"quantity": "the saddle's energy from the gas, in eV", "methods_and_checks": ["Plane-wave PAW DFT on slabs in the DFT code, with no zero-point terms. A learned potential proposed the structures, r²SCAN+rVV10 converged them, and any other method is a single point on those. This sort of step missed our check against measurements. Against 3 measured activation energies of hydrides' and HCl's sticking on Si(001) and Ge(001), with zero-point terms added and the lowest of our mechanisms for each, r²SCAN+rVV10 was off by 0.33 eV on average (98% of their mean size), and too low in each. On the same structures the error was 0.26 eV (77%) in HSE06-D3(BJ), 0.21 eV (62%) in rev-vdW-DF2, 0.19 eV (57%) in RPBE. An apparent activation energy of sticking is only a rough measure of the saddle's energy from the gas. RPBE has no dispersion term, so can put a state that dispersion binds, as it does a large adsorbed molecule, far too high. The methods' agreement is therefore also counted without it."], "members": [{"member": "at the two atoms of the upper terrace's last dimer (bare Si and bare Si)", "note": "Its own record lists a doubt.", "r²SCAN+rVV10": -0.06, "HSE06-D3(BJ)": -0.19, "rev-vdW-DF2": 0.02, "RPBE": 0.29}, {"member": "at two neighbouring rebonded atoms at a step's foot (bare Si and bare Si)", "note": "Its own record lists a doubt.", "r²SCAN+rVV10": -0.29, "HSE06-D3(BJ)": -0.37, "rev-vdW-DF2": -0.23, "RPBE": 0.13}], "agreement": {"margin": 0.03, "all methods but RPBE": {"on_each_member's_sign": {"agree": 1, "disagree": 0, "too_close_to_tell": 1}, "on_each_pair's_order": {"agree": 1, "disagree": 0}}, "all methods": {"on_each_member's_sign": {"agree": 0, "disagree": 2}, "on_each_pair's_order": {"agree": 1, "disagree": 0}}, "HSE06-D3(BJ) against r²SCAN+rVV10": {"on_each_member's_sign": {"agree": 2, "disagree": 0}, "on_each_pair's_order": {"agree": 1, "disagree": 0}, "mean_difference": -0.105, "mean_absolute_difference_as_percent_of_the_mean_size": 60.0, "mean_absolute_difference_in_changes_between_members_as_percent_of_their_mean_size": 21.7}, "rev-vdW-DF2 against r²SCAN+rVV10": {"on_each_member's_sign": {"agree": 1, "disagree": 0, "too_close_to_tell": 1}, "on_each_pair's_order": {"agree": 1, "disagree": 0}, "mean_difference": 0.07, "mean_absolute_difference_as_percent_of_the_mean_size": 40.0, "mean_absolute_difference_in_changes_between_members_as_percent_of_their_mean_size": 8.7}, "RPBE against r²SCAN+rVV10": {"on_each_member's_sign": {"agree": 0, "disagree": 2}, "on_each_pair's_order": {"agree": 1, "disagree": 0}, "mean_difference": 0.385, "mean_absolute_difference_as_percent_of_the_mean_size": 220.0, "mean_absolute_difference_in_changes_between_members_as_percent_of_their_mean_size": 30.4}}}, {"quantity": "the adsorption energy, in eV", "methods_and_checks": ["Plane-wave PAW DFT on slabs in the DFT code, with no zero-point terms. A learned potential proposed the structures, r²SCAN+rVV10 converged them, and any other method is a single point on those. This sort of step missed our check against measurements. Against 3 measured activation energies of hydrides' and HCl's sticking on Si(001) and Ge(001), with zero-point terms added and the lowest of our mechanisms for each, r²SCAN+rVV10 was off by 0.33 eV on average (98% of their mean size), and too low in each. On the same structures the error was 0.26 eV (77%) in HSE06-D3(BJ), 0.21 eV (62%) in rev-vdW-DF2, 0.19 eV (57%) in RPBE. An apparent activation energy of sticking is only a rough measure of the saddle's energy from the gas. RPBE has no dispersion term, so can put a state that dispersion binds, as it does a large adsorbed molecule, far too high. The methods' agreement is therefore also counted without it."], "members": [{"member": "at the two atoms of the upper terrace's last dimer (bare Si and bare Si)", "note": "Its own record lists a doubt.", "r²SCAN+rVV10": -0.44, "HSE06-D3(BJ)": -0.56, "rev-vdW-DF2": -0.41, "RPBE": 0.04}, {"member": "at two neighbouring rebonded atoms at a step's foot (bare Si and bare Si)", "note": "Its own record lists a doubt.", "r²SCAN+rVV10": -0.44, "HSE06-D3(BJ)": -0.55, "rev-vdW-DF2": -0.41, "RPBE": 0.03}], "agreement": {"margin": 0.03, "all methods but RPBE": {"on_each_member's_sign": {"agree": 2, "disagree": 0}, "on_each_pair's_order": {"agree": 0, "disagree": 0, "too_close_to_tell": 1}}, "all methods": {"on_each_member's_sign": {"agree": 0, "disagree": 1, "too_close_to_tell": 1}, "on_each_pair's_order": {"agree": 0, "disagree": 0, "too_close_to_tell": 1}}, "HSE06-D3(BJ) against r²SCAN+rVV10": {"on_each_member's_sign": {"agree": 2, "disagree": 0}, "on_each_pair's_order": {"agree": 0, "disagree": 0, "too_close_to_tell": 1}, "mean_difference": -0.115, "mean_absolute_difference_as_percent_of_the_mean_size": 26.1, "mean_absolute_difference_in_changes_between_members_as_percent_of_their_mean_size": null}, "rev-vdW-DF2 against r²SCAN+rVV10": {"on_each_member's_sign": {"agree": 2, "disagree": 0}, "on_each_pair's_order": {"agree": 0, "disagree": 0, "too_close_to_tell": 1}, "mean_difference": 0.03, "mean_absolute_difference_as_percent_of_the_mean_size": 6.8, "mean_absolute_difference_in_changes_between_members_as_percent_of_their_mean_size": null}, "RPBE against r²SCAN+rVV10": {"on_each_member's_sign": {"agree": 0, "disagree": 1, "too_close_to_tell": 1}, "on_each_pair's_order": {"agree": 0, "disagree": 0, "too_close_to_tell": 1}, "mean_difference": 0.475, "mean_absolute_difference_as_percent_of_the_mean_size": 108.0, "mean_absolute_difference_in_changes_between_members_as_percent_of_their_mean_size": null}}}, {"quantity": "the reaction energy, in eV", "methods_and_checks": ["Plane-wave PAW DFT on slabs in the DFT code, with no zero-point terms. A learned potential proposed the structures, r²SCAN+rVV10 converged them, and any other method is a single point on those. This sort of step missed our check against measurements. Against 3 measured activation energies of hydrides' and HCl's sticking on Si(001) and Ge(001), with zero-point terms added and the lowest of our mechanisms for each, r²SCAN+rVV10 was off by 0.33 eV on average (98% of their mean size), and too low in each. On the same structures the error was 0.26 eV (77%) in HSE06-D3(BJ), 0.21 eV (62%) in rev-vdW-DF2, 0.19 eV (57%) in RPBE. An apparent activation energy of sticking is only a rough measure of the saddle's energy from the gas. RPBE has no dispersion term, so can put a state that dispersion binds, as it does a large adsorbed molecule, far too high. The methods' agreement is therefore also counted without it."], "members": [{"member": "at the two atoms of the upper terrace's last dimer (bare Si and bare Si)", "note": "Its own record lists a doubt.", "r²SCAN+rVV10": -2.14, "HSE06-D3(BJ)": -2.24, "rev-vdW-DF2": -1.93, "RPBE": -1.65}, {"member": "at two neighbouring rebonded atoms at a step's foot (bare Si and bare Si)", "note": "Its own record lists a doubt.", "r²SCAN+rVV10": -2.44, "HSE06-D3(BJ)": -2.49, "rev-vdW-DF2": -2.14, "RPBE": -1.8}], "agreement": {"margin": 0.03, "all methods but RPBE": {"on_each_member's_sign": {"agree": 2, "disagree": 0}, "on_each_pair's_order": {"agree": 1, "disagree": 0}}, "all methods": {"on_each_member's_sign": {"agree": 2, "disagree": 0}, "on_each_pair's_order": {"agree": 1, "disagree": 0}}, "HSE06-D3(BJ) against r²SCAN+rVV10": {"on_each_member's_sign": {"agree": 2, "disagree": 0}, "on_each_pair's_order": {"agree": 1, "disagree": 0}, "mean_difference": -0.075, "mean_absolute_difference_as_percent_of_the_mean_size": 3.3, "mean_absolute_difference_in_changes_between_members_as_percent_of_their_mean_size": 16.7}, "rev-vdW-DF2 against r²SCAN+rVV10": {"on_each_member's_sign": {"agree": 2, "disagree": 0}, "on_each_pair's_order": {"agree": 1, "disagree": 0}, "mean_difference": 0.255, "mean_absolute_difference_as_percent_of_the_mean_size": 11.1, "mean_absolute_difference_in_changes_between_members_as_percent_of_their_mean_size": 30.0}, "RPBE against r²SCAN+rVV10": {"on_each_member's_sign": {"agree": 2, "disagree": 0}, "on_each_pair's_order": {"agree": 1, "disagree": 0}, "mean_difference": 0.565, "mean_absolute_difference_as_percent_of_the_mean_size": 24.7, "mean_absolute_difference_in_changes_between_members_as_percent_of_their_mean_size": 50.0}}}]}